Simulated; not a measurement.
{"formula": "NaLi3Th2Se6", "space_group": "C2/m", "property": "orbital make-up of the electronic states", "method": {"name": "r²SCAN, with Löwdin's projections of the states", "program": "our DFT code", "known_error": "In our tests on 61 crystals, our DFT code and VASP agreed within 0.05 eV on a centre and 1 point on a share nine times in ten, but another choice of orbitals often changes a share by 10 to 60% of itself, and typically moves a centre by 0.1 eV, or by 0.3 for an early metal's d and 0.7 for a metal's p."}, "notes": ["Our DFT code projects the states on free atoms' orbitals, made orthogonal by Löwdin's method, and our own script averages over energy, so counts and shares are approximate.", "A shell's centre is the mean energy of the middle 80% of its filled states, over all its element's atoms, and its marks are the means around their 10% and 90% points. Its count includes its share of the bonds, so a formally empty shell has one too.", "Energies are from the valence-band top, and states are counted down to −12 eV, or −17 for Th 6d and Se 4p. A shell may have gaps between its marks, so its centre is a mean and needn't be a level. Weight in a distant band can pull a mark far out, and the centre too.", "The shares of the highest filled and the lowest empty state are means over any states that are degenerate with them. Those within 0.3 eV can differ, since a flatter band nearby can outweigh that state.", "In reality the 5f states of Th are much changed by spin–orbit coupling and by correlation, which are left out, so their figures are only a rough guide.", "The rest of the states lies in shells that aren't named, such as most elements' outer s, or in no orbital, as between the atoms. Most metals' empty p shells aren't projected on, so their neighbours' counts and shares take in part of that weight.", "The d shell of Th is wide enough to take in part of the neighbours' states, so its weight in the filled states can be too high.", "The f shell of Th is empty in the free atom, so its count is mixed in from other states, and its weight in the filled states depends much on the projection.", "r²SCAN puts the empty f levels of Th too low, so their share of the lowest empty states can be too high.", "These states are calculated without spin–orbit coupling, which would split Se 4p, Th 5f and Th 6d.", "The remaining notes are on the crystal's structure and ground state.", "The gap in r²SCAN is typically 20 to 30% too narrow, by our tests."], "values": {"filled_shells": {"Th 6d": {"electrons_per_atom": 2.3, "centre_eV": null, "lower_mark_eV": null, "upper_mark_eV": -1.1}, "Th 5f": {"electrons_per_atom": 0.6, "centre_eV": -1.29, "lower_mark_eV": -3.7, "upper_mark_eV": -0.5}, "Se 4p": {"electrons_per_atom": 4.8, "centre_eV": -1.73, "lower_mark_eV": -3.1, "upper_mark_eV": -0.5}}, "shares_within_0.3_eV_of_the_valence_band_top_percent": {"Se 4p": 88, "Th 6d": 6, "Th 5f": 4, "the rest": 2}, "shares_within_0.3_eV_of_the_conduction_band_bottom_percent": {"Th 6d": 69, "Se 4p": 11, "Th 5f": 11, "the rest": 9}, "shares_of_the_highest_filled_state_percent": {"Se 4p": 88, "Th 6d": 8, "Th 5f": 3, "the rest": 1}, "shares_of_the_lowest_empty_state_percent": {"Th 6d": 76, "Se 4p": 10, "Th 5f": 4, "the rest": 10}}, "structure": {"cell": {"a": 17.502, "b": 4.238, "c": 8.222, "beta": 101.76}, "sites": [["Na", "2a", 0, 0, 0], ["Li", "2c", 0, 0, 0.5], ["Li", "4i", 0.3407, 0, 0.1647], ["Th", "4i", 0.3442, 0, 0.6808], ["Se", "4i", 0.1681, 0, 0.5757], ["Se", "4i", 0.1748, 0, 0.0893], ["Se", "4i", 0.4954, 0, 0.2603]], "relaxed_in": "r²SCAN", "starting_structure": "a calculated one from the Alexandria database"}, "ground_state": {"method": "r²SCAN", "program": "our DFT code", "energy_above_hull_meV_per_atom": 43, "magnetic_order": "none"}, "notes_on_the_results": {"notes": ["Part of Th 6d lies far down, among the s bands, which pull its lower mark down to −11.2 eV, and can pull its centre too, which comes out at −3.19 eV, so neither is given as a value."]}, "run_times": {"this_property": ["Our DFT code, r²SCAN single point with density of states (12 atoms, 108 k-points, 1,372-point k-mesh for the density of states): 98 s on 16 vCPUs (Intel Xeon)."]}}